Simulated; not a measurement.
{"formula": "Cu", "space_group": "Fm-3m", "property": "the elastic constants, and the bulk, shear and Young's moduli", "method": {"name": "small strains, starting from the crystal as relaxed in LDA", "program": "our DFT code", "run_in": "LDA", "as_run": ["Our DFT code strained the relaxed crystal, in LDA."], "in_general": "The cell is strained slightly along each independent direction, its atoms are relaxed, and the elastic constants are read from the stresses, in the ground state's own method and magnetic order. The moduli are Hill's means for a dense polycrystal at 0 K. They say how a perfect crystal gives at first, and nothing of when it yields or breaks. Our DFT code, VASP or ABINIT gives the forces and stresses, and our own scripts fit the constants to them. Outside our DFT code they also relax the atoms, and they correct VASP's stress for its cutoff."}, "notes": ["Our DFT code strained the relaxed crystal, in LDA."], "structure": {"cell": {"a": 3.518}, "sites": [["Cu", "4a", 0, 0, 0]], "relaxed_in": "LDA", "starting_structure": "a measured one from the Crystallography Open Database"}, "values": {"bulk_modulus_in_GPa": 190, "shear_modulus_in_GPa": 64, "Young's_modulus_in_GPa": 173}, "notes_on_the_results": {"notes": ["Elastic constants in GPa (atoms relaxed under strains of about 2%): C₁₁ = 234, C₁₂ = 168, C₄₄ = 100.", "A polycrystal, by Hill's mean: bulk modulus 190 GPa, shear modulus 64.4 GPa, Young's modulus 173 GPa, Poisson's ratio 0.35."]}, "run_times": {"this_calculation": ["Our DFT code, LDA relaxation in a fixed cell for the elastic constants, 2 runs (1 atom, 33×33×33 k-mesh, 1 step): 8 to 9 s each on 4 vCPUs (AMD EPYC)."]}}